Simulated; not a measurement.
{"formula": "LiNbCl6", "space_group": "R-3", "property": "point defect", "of": {"defect": "interstitial H"}, "method": {"name": "HSE06 supercell at one k-point, with the atoms held where r²SCAN+rVV10 left them after a search in PBEsol, and corrected for its size", "program": "VASP 6.6.1, with our DFT code for the band gap and the permittivities, and pydefect 0.10.1 for the correction"}, "notes": ["Charges from +1 to −1 were calculated, in a supercell of 48 atoms whose images lie 10.9 Å apart. There, at one mean-value k-point, away from Γ, VASP relaxed ten defect structures with PBEsol, and then, with r²SCAN+rVV10, the best at each charge that the defect held. A relaxation stops, often at its first step in the second functional, once it is predicted to gain under 4 meV more in the first or 8 meV in the second, and that gain is counted. One that runs out of steps may have up to 50 meV left. The size correction (after Kumagai and Oba) uses a static permittivity of 13.7 to 18.7 by axis.", "Only its likeliest places were calculated, so a lower one may have been missed. Only the nearest neighbours are listed, so longer bonds may be left out.", "The remaining notes are on the crystal's structure and ground state.", "The gap of a halide in r²SCAN+rVV10 is typically 25 to 35% too narrow, by our tests."], "caution": "Some of these results are doubtful; see the notes after them.", "structure": {"cell": {"a": 6.137, "c": 16.871}, "sites": [["Li", "3a", 0, 0, 0], ["Nb", "3b", 0, 0, 0.5], ["Cl", "18f", 0, 0.3153, 0.5805]], "relaxed_in": "r²SCAN+rVV10", "starting_structure": "a calculated one from the Alexandria database"}, "values": {"host_band_gap_eV": 3.13, "stable_charges": [1, 0], "further_charges_may_be_stable": true, "transition_levels": [{"charges": "+1/0", "above_valence_band_eV": 2.6, "below_conduction_band_eV": 0.53}]}, "ground_state": {"method": "r²SCAN+rVV10", "program": "our DFT code", "energy_above_hull_meV_per_atom": 21, "magnetic_order": "none"}, "notes_on_the_results": {"notes": ["The perfect crystal gains by a distortion that a defect or a carrier set off in another calculation, so it is probably unstable at 0 K, and these numbers are for the undistorted form.", "VASP then ran HSE06 on three of the defect's structures and on the perfect cell, with the atoms held. Those are the states that were stable in r²SCAN or might become so, and the hybrid hasn't tested any other charge. The valence-band top is the perfect cell's highest level, moved by r²SCAN's step from its k-point to the true top, and the gap of 3.1 eV is HSE06's by our DFT code.", "As the Fermi level rises through the gap, the defect's charge goes from +1 to 0. (+1/0) lies 2.60 eV above the valence-band top and 0.53 eV below the conduction-band bottom. No negative state was found to be stable in the gap (but no starting structure put a second electron into the first one's distortion).", "Counting from the valence-band top, the study from r²SCAN+rVV10's energies, in the same gap, has (+1/0) at 2.39 eV. That study's energy at a charge of 0 isn't plain r²SCAN's, whose self-interaction tends to spread a carrier. The trapped electron's energy is taken from its orbital, as calculated in the same structure without that carrier.", "At a charge of +1, it has 2 Cl at 1.43 to 1.74 Å. At a charge of 0, with one unpaired electron and 88% of the atoms' spin on one Nb, it has 1 Cl at 1.36 Å.", "With self-interaction taken out, the study in r²SCAN traps an electron 0.73 eV from the conduction-band bottom, at a charge of 0. Methods can differ by half an eV or more on such a carrier, even on one structure.", "HSE06 often makes so wide a gap too narrow, by a few tenths of an eV or, in the widest, by over 2 eV, so levels may lie further from one edge or both than is given, and one just inside the true gap may be missed."], "on_the_method": {"known_error": "This sort of defect wasn't checked systematically, but donors' levels deeper than 0.1 eV were 0.3 eV from measured ones on average, and anion vacancies' 0.5 eV."}}, "run_times": {"this_property": ["Our DFT code, r²SCAN single point, 2 runs (8 atoms): 3 s (4×4×4 k-mesh) and 5 s (6×6×6 k-mesh) on 4 vCPUs (Intel Xeon).", "Our DFT code, r²SCAN single point with band energies, 4 runs (8 atoms): from 4 s (4×4×4 k-mesh, bands at 26 k-points) to 5 s (4×4×4 k-mesh, bands at 30 k-points) on 4 vCPUs (Intel Xeon), summing to 18 s.", "Our DFT code, HSE06 single point with band energies (8 atoms, 4×4×4 k-mesh, bands at 3 k-points): 22 s on 16 vCPUs (AMD EPYC).", "Our DFT code, r²SCAN DFPT Γ-point phonons, permittivity and Born charges with their ground state (8 atoms, 98 k-points, further k-points of its own for the field's response): 18 s on 16 vCPUs (AMD EPYC).", "pydefect, finite-size charge corrections, 16 runs: 2 to 3 s each on 4 vCPUs (AMD EPYC), summing to 36 s.", "Its runs, timed or not, include those on the perfect crystal, and the semilocal search for the defect's structures."]}}